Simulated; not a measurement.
{"formula": "Ca2GeSiN4", "space_group": "I-4", "property": "point defect", "of": {"defect": "Al on Ge's site"}, "method": {"name": "r²SCAN supercell at one k-point, searched from several starting structures in PBEsol, relaxed in VASP, given its energies by single points in our DFT code, corrected for its size, and set against HSE06's band edges", "program": "VASP 6.6.1 for the supercells' structures, with our DFT code for their energies, our DFT code for the band edges and the permittivity, and pydefect 0.10.1 for the correction", "known_error": "Twenty-four acceptors' levels were 0.26 eV from measured ones on average, and mostly too deep, and localised holes were up to 0.8 eV too deep; formation energies were 0.5 eV off for Schottky and Frenkel pairs, nearly all in halides, and a like calculation of neutral oxygen vacancies was 0.8 eV off. All those tests but the oxygen vacancies' had VASP's energies for the supercells, and not our DFT code's. The cells weren't relaxed again in our DFT code, which would usually change the energies only slightly. A capture's relaxation and emission peak are more sensitive to that."}, "notes": ["Charges from +3 to −1 were calculated, in a supercell of 64 atoms whose images lie 10.3 Å apart. There, at one mean-value k-point, away from Γ, VASP relaxed 14 defect structures with PBEsol, and then, with r²SCAN, the best at each charge that the defect held. A relaxation stops, often at its first step in the second functional, once it is predicted to gain under 4 meV more in the first or 8 meV in the second, and that gain is counted. One that runs out of steps may have up to 50 meV left. The size correction (after Kumagai and Oba) uses a static permittivity of 11 to 21 by axis.", "The remaining notes are on the crystal's structure and ground state.", "The gap in r²SCAN is typically 20 to 30% too narrow, by our tests."], "caution": "Some of these results are doubtful; see the notes after them.", "values": {"host_band_gap_eV": 5.01, "stable_charges": null, "transition_levels": [{"charges": "+3/+2", "above_valence_band_eV": null, "below_conduction_band_eV": null}, {"charges": "+2/+1", "above_valence_band_eV": null, "below_conduction_band_eV": null}, {"charges": "+1/0", "above_valence_band_eV": null, "below_conduction_band_eV": null}, {"charges": "0/-1", "above_valence_band_eV": null, "below_conduction_band_eV": null}], "formation_energy_with_fermi_level_at_valence_band_top_eV": {"+3": null, "+2": null, "+1": null, "0": 2.15, "-1": 3.04}, "formation_energy_with_fermi_level_in_mid_gap_eV": 0.53, "growth_for_these_energies": {"chemical_potentials_from_elements_at_0_K_eV": {"Al": -2.58, "Ge": -0.03}, "in_equilibrium_with": ["the phases into which the crystal would decompose, in its place", "solid CaSiN₂ from our own calculations", "solid CaGeN₂ from our own calculations", "solid CaGe₂ from the Materials Project", "solid Ca₂GeN₂ from the Materials Project", "solid CaAlSiN₃ (structure by analogy)"]}, "unpaired_electrons": {"+3": null, "+2": null, "+1": 0, "0": 1, "-1": 0}, "capture_of_a_carrier": {"charge_before": 0, "captures": "electron", "zero_phonon_line_eV": 4.12, "relaxation_energy_eV": 0.75, "mean_phonon_energy_meV": 67, "huang_rhys_factor": 11.2, "classical_barrier_to_nonradiative_capture_eV": 3.79, "emission_peak_if_radiative_eV": 3.37, "emission_width_at_300_K_eV": 0.57}}, "structure": {"cell": {"a": 5.327, "c": 7.068}, "sites": [["Ca", "2a", 0, 0, 0], ["Ca", "2c", 0, 0.5, 0.25], ["Ge", "2b", 0, 0, 0.5], ["Si", "2d", 0, 0.5, 0.75], ["N", "8g", 0.1591, 0.2599, 0.6295]], "relaxed_in": "r²SCAN", "starting_structure": "a calculated one from the Open Quantum Materials Database"}, "ground_state": {"method": "r²SCAN", "program": "our DFT code", "energy_above_hull_meV_per_atom": 16, "magnetic_order": "none"}, "notes_on_the_results": {"notes": ["Aligned by the mean electrostatic potential, HSE06's valence-band top lies 0.56 eV below r²SCAN's, and its conduction-band bottom 0.11 eV above r²SCAN's, whose gap is 4.34 eV with the supercell's settings. Unless it is said below, a deep level stays put while those edges move, so its depth changes by that edge's shift.", "The formation energies and levels are from single points in our DFT code with r²SCAN, at the same k-point, on the structures that VASP relaxed: the perfect cell's and the defect's at charges of +3, +2, +1, 0 and −1, and also as the trapped hole distorts it. The elements' energies are our DFT code's too, as the chemical potentials are. The structures, the spins, the orbitals that decide which states count and the relaxation that follows a capture are VASP's. So are r²SCAN's own gap and band edges above, and the energy by which the perfect crystal traps a carrier, which therefore compares only roughly with the energies here.", "At the level (0/−1) the hole is localised on a single N (one with 1 Al, 4 Ca and 1 Si neighbours). Its energy is taken from the orbital that it empties, in the distorted cell with that orbital filled, since r²SCAN would spread it out, and moves with the valence-band top from r²SCAN to HSE06.", "At a charge of −1, it has 4 N at 1.87 Å, where Ge had 4 N at 1.86 Å. At a charge of +2, with one unpaired electron and 83% of the atoms' spin on two N, it has 4 N at 1.78 to 1.92 Å, where Ge had 4 N at 1.86 Å, and lies 0.3 Å off the site, and 2 N atoms have moved 0.7 to 0.9 Å off their sites, and two N have formed a bond of 1.43 Å. At a charge of +3, it has 4 N at 1.76 to 1.95 Å, where Ge had 4 N at 1.86 Å, and lies 0.4 Å off the site, and 2 N atoms have moved 0.8 to 1.0 Å off their sites, and two N have formed a bond of 1.32 Å. At a charge of 0 the defect has the localised hole. 47% of its orbital is on one N, with 28% in all on two more N nearby. The first N's bond to Si, of 1.73 Å, lengthens by 0.01 Å, its bond to Al, of 1.88 Å, lengthens by 0.05 Å, and its 4 bonds to Ca, of 2.38 to 3.04 Å, change by between −0.16 and +0.30 Å. The N moves 0.21 Å relative to those neighbours.", "By these energies the crystal can't form from N₂ at 1000 K and 1 bar (−1.03 eV for N), so, of the growths that its competing phases allow, the one that needs the least of that gas is taken, whether or not it is the best. These energies put the crystal 15 meV per atom above its competing phases of other formulas, which is within the functional's error, so it is taken as level with them, which narrows the chemical potentials' range or fixes them.", "At a charge of 0 the defect can capture an electron from the conduction-band bottom, which frees 4.12 eV. The atoms then move, by 2.5 amu^½ Å in mass-weighted distance, and give 0.75 eV to phonons, so the emission peaks at 3.37 eV. Of that relaxation, 0.25 eV is the correction for the cell's size, mostly for the ions' polarisation beyond it. The motion and its forces are only those within the cell. By the forces that set off that motion, the phonons' mean energy is 67 meV, and so the Huang–Rhys factor is 11. That makes the band 0.53 eV wide at half its height in the cold, and 0.57 eV at 300 K. The two states' parabolas cross 3.8 eV up, which is the classical barrier to capture without light. Any error in HSE06's gap passes into these energies. Stiff modes rule the phonons' mean energy, so the Huang–Rhys factor is a lower bound. The electron is taken from its band's edge, though by this method it first traps itself in this crystal, by 0.82 eV, which would lower the zero-phonon line by as much. In our tests in GaN, this method's emission peaks were 0.15 to 0.9 eV too low.", "The closed shell at a charge of +1 came out unstable beside a stable open one, from whose structure it wasn't started. So a lower form or spin of it may have been missed, and its energy and levels aren't settled. By this method a hole also traps itself in the perfect crystal, by perhaps 0.23 eV, so no more than the rest of its depth binds it to the defect.", "These numbers aren't settled, and are only for information. With the Fermi level at the valence-band top, the formation energy came out at 2.32 eV at a charge of +1.", "With the Fermi level less than 1.97 eV below the conduction-band bottom its energy is below zero, so it would form until it had pushed the Fermi level back.", "The size correction reaches 1.5 eV, so the energy at a charge of +3 is less sure. By this method, the last hole at a charge of +3 is bound hardly more deeply, if at all, than one that traps itself in the perfect crystal, which gains perhaps 0.23 eV with its self-interaction avoided. So it may belong or pass to the host, and that charge may not be stable. Its structure at a charge of +1 isn't described here, and may differ by bonds that are broken or made. This Al has no valence electron left to give once the defect's charge is −1, so at +3 the further holes are on the host's atoms. Only the nearest neighbours are listed, so longer bonds may be left out. HSE06 often makes so wide a gap too narrow, by a few tenths of an eV or, in the widest, by over 2 eV, so levels may lie further from one edge or both than is given, and one just inside the true gap may be missed. The edges' error also passes into the formation energies of charged states, and of those with a shallow or localised carrier.", "With two or more holes, this defect may have a lower structure than the search found, since the atoms around it can then bond or move in more ways than were tried. So the values that this is likeliest to change aren't given, and the others are for the structures that were found.", "The remaining notes are on the crystal's structure and ground state.", "The crystal lies 16 meV per atom above another structure of this formula, one from our own calculations in space group Pc."]}, "run_times": {"this_property": ["Our DFT code, r²SCAN single point (8 atoms, 108 k-points): 5 s on 4 vCPUs (AMD EPYC).", "Our DFT code, HSE06 single point with band energies (8 atoms, 4×4×4 k-mesh, bands at 2 k-points): 15 s on 16 vCPUs (AMD EPYC).", "Our DFT code, r²SCAN single point with band energies (8 atoms, 6×6×6 k-mesh, bands at 4 k-points): 7 s on 4 vCPUs (AMD EPYC).", "Our DFT code, r²SCAN DFPT Γ-point phonons, permittivity and Born charges with their ground state (8 atoms, 108 k-points, further k-points of its own for the field's response): 13 s on 16 vCPUs (AMD EPYC).", "pydefect, finite-size charge corrections, 19 runs: 2 to 3 s each on 4 vCPUs, summing to 39 s.", "Our DFT code, r²SCAN single point, 7 runs (64 atoms, 1 k-point): from 17 s (charged cell) to 36 s (spin-polarised) on 4 vCPUs (Intel Xeon), summing to 2.7 min.", "Our DFT code, r²SCAN single point with band energies (8 atoms, 6×6×6 k-mesh, bands at 18 k-points): 11 s on 4 vCPUs (Intel Xeon).", "Its runs, timed or not, include those on the perfect crystal, and any on an element, but not those behind its hull of competing phases."]}}